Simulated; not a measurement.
{"formula": "Zr2VFe3", "space_group": "P6_3/mmc", "property": "relaxed structure and formation energy", "method": {"name": "r²SCAN", "program": "dft", "known_error": "On magnetic metals in our tests, it missed measured formation enthalpies by 0.08 eV per atom and volumes by 2% on average. Its competing phases and elements may have used any of our builds. Put on one zero, their energies agreed within 0.13 meV per atom in nine of ten, but about one magnetic run in fifty ended in another state."}, "notes": ["A learned potential took the relaxation's first steps, and DFT finished it. No distortion of lower symmetry was looked for, except any that an order of spins or orbitals brings, so the crystal may be unstable against one.", "The hull is built from a list of measured and predicted phases of these elements, in the same method. Most of those were relaxed by a learned potential and then loosely by DFT, which in a few left the potential's cell as it was.", "In our tests the cohesive energies of 22 transition metals missed by 0.4 eV per atom on average, and a compound carries its elements' errors in proportion.", "The states at the Fermi level are averaged over about 0.1 eV.", "The formation energy is relative to ω-Zr (lower in r²SCAN than its usual form), bcc V and ferromagnetic bcc Fe.", "r²SCAN puts the magnetic metals Cr, Fe and Co too low in energy beside many of their compounds, so one that has been made can seem unstable, most of all where that element is among its competing phases. In our tests, the formation energies of CoSb, Co₂P, Zr₂Co, HfCo₂, FeGe, FeSi and Cr₃Si lay about 0.1 to 0.2 eV per atom above measured ones, but those of Pt's alloys with Cr or Fe (CrPt₃, FePt, FePt₃ and Fe₃Pt) lay about as far below.", "r²SCAN can give a metal moments that are too large, or that the real one lacks, and can choose the wrong order."], "structure": {"cell": {"a": 5.091, "c": 8.216}, "sites": [["Zr", "4f", "1/3", "2/3", 0.0624], ["V", "2a", 0, 0, 0], ["Fe", "6h", 0.8299, 0.6598, 0.25]], "relaxed_in": "r²SCAN", "before_relaxation": {"source": "a calculated one from the Alexandria database", "space_group": "P6_3/mmc", "cell": {"a": 5.066, "c": 7.993}, "sites": [["Zr", "4f", "1/3", "2/3", 0.0618], ["V", "2a", 0, 0, 0], ["Fe", "6h", 0.8298, 0.6596, 0.25]]}}, "values": {"formation_energy_eV_per_atom": -0.139, "energy_above_hull_meV_per_atom": 15, "cohesive_energy_eV_per_atom": 5.15, "band_gap_eV": 0.0, "states_at_fermi_level_per_eV_per_atom": 0.7, "unenhanced_sommerfeld_coefficient_mJ_per_K2_per_mol_of_atoms": 1.66, "density_g_per_cm3": 7.22, "volume_Å3_per_atom": 15.37, "magnetic_order": "ferrimagnetic", "kind_of_order_is_decided_in_this_method": true, "net_moment_μB_per_formula_unit": 3.79, "dimensions_of_bonding": 3, "is_polar": false, "nearest_neighbours_Å": {"Fe–Fe": 2.49, "V–Fe": 2.54, "Zr–Fe": 2.94}, "neighbours": {"Zr": "9 Fe (3 at 2.94 and 6 at 2.98 Å), 3 V at 2.98 Å and 4 Zr (1 at 3.08 and 3 at 3.11 Å)", "V": "6 Fe at 2.54 Å and 6 Zr at 2.98 Å [icosahedron]", "Fe": "4 Fe (2 at 2.49 and 2 at 2.60 Å), 2 V at 2.54 Å and 6 Zr (2 at 2.94 and 4 at 2.98 Å) [icosahedron]"}, "lowest_mixture_of_other_formulas": [{"formula": "ZrFe2", "space_group": "Fd-3m", "share_of_atoms": 0.5, "formation_energy_eV_per_atom": -0.199, "structure_is_from": "the Materials Project"}, {"formula": "ZrVFe", "space_group": "Imma", "share_of_atoms": 0.5, "formation_energy_eV_per_atom": -0.107, "structure_is_from": "Alexandria"}], "energy_above_that_mixture_meV_per_atom": 15}, "notes_on_the_results": {"notes": ["Another structure of this formula, one built by analogy with a form of Zr₂VCo₃, in space group R-3m, lies 10 meV per atom below the crystal. That structure has a formation energy of −0.148 eV per atom and 15.4 Å³ per atom, and is listed with 6 atoms in its primitive cell. On its own mesh of k-points, that structure's gap is zero in r²SCAN.", "The relaxed crystal is itself among the listed phases, one from Alexandria."]}, "run_times": {"relaxation_and_ground_state": ["The learned potential PET-OMat, first guess at the structure, which DFT may not use (12 atoms): 12 s on 4 vCPUs (AMD EPYC).", "r²SCAN single point, 2 runs (12 atoms, spin-polarised): 36 s (75 k-points) and 59 s (320 k-points, light settings) on 4 vCPUs (Intel Xeon).", "r²SCAN relaxation, 4 runs (12 atoms, spin-polarised): from 25 s (320 k-points, 7 steps) to 2.5 min (320 k-points, 8 steps) on 16 vCPUs (Intel Xeon), summing to 4.8 min.", "r²SCAN single point, 5 runs (12 atoms, 320 k-points, light settings): from 15 s to 46 s (spin-polarised) on 4 vCPUs (Intel Xeon), summing to 2.4 min.", "r²SCAN single point, 23 runs (spin-polarised): from 18 s (12 atoms, 600 k-points) to 1.9 min (12 atoms, 320 k-points, light settings) on 16 vCPUs (Intel Xeon), summing to 22 min.", "r²SCAN single point with band energies (12 atoms, 600 k-points, bands at 125 k-points, spin-polarised): 39 s on 16 vCPUs (Intel Xeon).", "Together these used 7.5 vCPU-hours."]}}